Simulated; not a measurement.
{"formula": "BiIrSe", "space_group": "P2_13", "property": "lattice thermal conductivity", "of": {"temperature_K": 600}, "method": {"name": "the phonons' Boltzmann equation with three-phonon, four-phonon and isotope scattering, and wave-like tunnelling between branches, on forces from r²SCAN", "program": "The DFT code, phono3py 4.13 and FourPhonon 1.3, with our own scripts for the force constants", "known_error": "In our test of r²SCAN near 300 K on 44 crystals that are bonded in three dimensions, it lay typically 13% above single crystals' measured values and 50% above polycrystals', and one in ten was off by a factor of 2."}, "notes": ["The crystal is taken as perfectly ordered, and any mixing of its elements on one kind of site, as in a solid solution, would usually lower the conductivity, and greatly if their masses differ widely.", "The conductivity is a mean over directions, for the perfect lattice as it is at 0 K, whether or not that survives to this temperature.", "The force constants were fitted to the forces in 90 randomly displaced supercells, with Born charges found by perturbation theory with r²SCAN.", "The strongest bonds set the cubic forces' share, which says little of a loosely held atom.", "The carriers' medians are weighted by the heat that each mode carries, and that of the free path needn't be the product of the other two. These medians follow whichever modes still carry the heat, so more scattering can raise them.", "Branches are counted from the lowest at each wavevector.", "The phonons' mesh has 729 wavevectors, and a listed mode's share of the heat is that of all its equivalent wavevectors together. The modes nearest Γ also stand for the longer waves that the mesh misses, so their shares, and those of the lowest frequencies, depend on the mesh.", "Tunnelling between branches is in the conductivity, and is left out of the shares of the heat and of the medians.", "The grains' walls are taken to scatter every phonon.", "Wavevectors q are in the reciprocal axes of the conventional cell.", "The vibrations are calculated without spin–orbit coupling, which can shift them with such heavy atoms.", "The remaining notes are on the crystal's structure and ground state.", "Without spin–orbit coupling, the gap in r²SCAN of a compound of Pb, Bi or Po can be far wider than the real one, as it is in PbTe and Bi₂Te₃.", "With spin–orbit coupling a gap in r²SCAN is usually too narrow, so it needn't be nearer the real one than the gap without."], "values": {"conductivity_W_per_m_K": 5.7, "isotopically_pure_conductivity_W_per_m_K": 5.7, "conductivity_in_100_nm_grains_W_per_m_K": 3.4, "frequency_below_which_heat_is_carried_in_100_nm_grains_cm-1": {"50%": 55, "90%": 92}, "percent_of_heat_by_the_lowest_three_branches_in_100_nm_grains": 75, "lattice_thermal_diffusivity_mm2_per_s": 3.0, "isochoric_heat_capacity_MJ_per_m3_K": 1.92, "heat_carriers": {"median_free_path_nm": 60, "median_speed_km_per_s": 2.2, "median_lifetime_ps": 26, "percent_of_heat_capacity_that_carries_half_the_heat": 1.3}, "frequency_below_which_heat_is_carried_cm-1": {"50%": 50, "90%": 84}, "percent_of_heat_by_frequency_cm-1": {"0 to 20": 7, "20 to 30": 17, "30 to 40": 11, "40 to 50": 16, "50 to 60": 20, "60 to 70": 12, "70 to 80": 6, "80 to 90": 5, "90 to 100": 3, "over 100": 4}, "percent_of_heat_by_branch": {"1": 30, "2": 29, "3": 25, "4": 5, "5": 4, "6": 1, "7 to 36": 7}, "modes_that_carry_the_most_heat": [{"branch": 3, "at": "q = (1/9, 0, 0)", "equivalent_wavevectors": 6, "frequency_cm-1": 26, "speed_km_per_s": 4.4, "lifetime_ps": 63, "percent_of_heat": 5.3}, {"branch": 3, "at": "q = (1/9, 1/9, 0)", "equivalent_wavevectors": 12, "frequency_cm-1": 35, "speed_km_per_s": 4.0, "lifetime_ps": 36, "percent_of_heat": 4.4}, {"branch": 2, "at": "q = (1/9, 1/9, 0)", "equivalent_wavevectors": 12, "frequency_cm-1": 22, "speed_km_per_s": 2.6, "lifetime_ps": 80, "percent_of_heat": 4.2}, {"branch": 1, "at": "q = (1/9, 1/9, 0)", "equivalent_wavevectors": 12, "frequency_cm-1": 19, "speed_km_per_s": 2.3, "lifetime_ps": 66, "percent_of_heat": 2.6}, {"branch": 3, "at": "q = (2/9, 1/9, 1/9)", "equivalent_wavevectors": 24, "frequency_cm-1": 58, "speed_km_per_s": 3.5, "lifetime_ps": 19, "percent_of_heat": 2.6}, {"branch": 2, "at": "q = (1/9, 0, 0)", "equivalent_wavevectors": 6, "frequency_cm-1": 13, "speed_km_per_s": 2.3, "lifetime_ps": 98, "percent_of_heat": 2.2}, {"branch": 3, "at": "q = (2/9, 0, 1/9)", "equivalent_wavevectors": 12, "frequency_cm-1": 54, "speed_km_per_s": 3.6, "lifetime_ps": 26, "percent_of_heat": 2.0}, {"branch": 1, "at": "q = (1/9, 0, 0)", "equivalent_wavevectors": 6, "frequency_cm-1": 13, "speed_km_per_s": 2.3, "lifetime_ps": 89, "percent_of_heat": 2.0}], "heat_capacity_weighted_anharmonic_linewidth_percent_of_frequency": 0.8, "cubic_forces_at_classical_thermal_displacements_percent_of_harmonic": 18, "four_phonon_percent_of_heat_carrying_phonons_scattering": 5, "tunnelling_percent_of_conductivity": 2}, "structure": {"cell": {"a": 6.345}, "sites": [["Bi", "4a", 0.3703, 0.3703, 0.3703], ["Ir", "4a", 0.0132, 0.0132, 0.0132], ["Se", "4a", 0.6208, 0.6208, 0.6208]], "relaxed_in": "r²SCAN", "starting_structure": "a calculated one from the Materials Project"}, "ground_state": {"method": "r²SCAN", "program": "dft", "energy_above_hull_meV_per_atom": 0, "magnetic_order": "none"}, "notes_on_the_results": {"notes": ["The conductivity would be 6% higher without four-phonon scattering, and 1% lower in the relaxation-time approximation.", "Our own correction for the longest sound waves, which phono3py's mesh samples poorly, gives 10% of the conductivity.", "By the fitted force constants, the lowest optical mode at Γ is 82 cm⁻¹, with 74% of its kinetic energy on Bi and 16% on Ir; and the lowest mode of the waves that double the cell, at X, is 56 cm⁻¹, moving the atoms mostly across the wavevector, with 51% of its kinetic energy on Bi, 36% on Ir and 13% on Se.", "A separate calculation of its harmonic spectrum, by frozen waves, found no imaginary mode at its own wavevectors."]}, "run_times": {"this_property": ["Drawing of randomly displaced supercells: 1 s on 4 vCPUs (Intel Xeon).", "r²SCAN single point, 70 runs: from 13 s (60 atoms, 4 k-points) to 97 s (60 atoms, 9 k-points) on 16 vCPUs, summing to 30 min.", "r²SCAN single point, 24 runs: from 25 s (48 atoms, 4 k-points) to 44 s (36 atoms, 9 k-points) on 4 vCPUs (AMD EPYC), summing to 14 min.", "r²SCAN DFPT permittivity and Born charges with their ground state (12 atoms, 5×5×5 k-mesh, further k-points of its own for the field's response): 38 s on 16 vCPUs (AMD EPYC).", "phono3py and FourPhonon, phonon Boltzmann transport with three-phonon scattering and randomly sampled four-phonon processes, after a fit of force constants to given forces (12 atoms, 729 three-phonon q-points): 86 s on 16 vCPUs (Intel Xeon).", "Together these used 9.6 vCPU-hours."]}}